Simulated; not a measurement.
{"formula": "Ca(BF4)2", "space_group": "C2/m", "property": "effective masses", "method": {"name": "r²SCAN+rVV10 without spin–orbit coupling or phonons, as the bare bands' conductivity masses, averaged over each edge's carriers at 300 K", "program": "The DFT code and BoltzTraP2 26.3.1"}, "notes": ["A carrier's mass is the harmonic mean over directions.", "The distance to the next band is the least at one k-point, among the states within 0.1 eV of the edge.", "A density-of-states mass gives the effective density of states at 300 K, and can lie under the conductivity mass where a band isn't parabolic.", "Coordinates of k are in the reciprocal axes of the conventional cell.", "The remaining notes are on the crystal's structure and ground state.", "The gap of a halide in r²SCAN+rVV10 is typically 25 to 35% too narrow, by our tests."], "caution": "Some of these results are doubtful; see the notes after them.", "values": {"electron_mass_mₑ": 5.1, "electron_masses_by_direction_mₑ": {"at 8° from the normal to the bc plane": 4.2, "along b": 5.2, "at 8° from c": 6.3}, "electron_density_of_states_mass_mₑ": 4.2, "effective_density_of_conduction_states_at_300_K_per_cm3": 2.2e+20, "conduction_bottom_at": "Γ", "distance_to_the_next_conduction_band_eV": 0.35, "hole_mass_mₑ": 9.4, "hole_masses_by_direction_mₑ": {"along b": 4.4, "at 8° from [10−1]": 15, "at 20° from [101]": 43}, "hole_density_of_states_mass_mₑ": 14, "effective_density_of_valence_states_at_300_K_per_cm3": 1.4e+21, "valence_top_at": "near k = (0.27, 0, −0.29)", "distance_to_the_next_valence_band_eV": 0.0}, "structure": {"cell": {"a": 9.242, "b": 4.888, "c": 5.656, "beta": 111.62}, "sites": [["Ca", "2a", 0, 0, 0], ["B", "4i", 0.203, 0, 0.6907], ["F", "4i", 0.161, 0, 0.4261], ["F", "4i", 0.3651, 0, 0.8086], ["F", "8j", 0.1395, 0.2281, 0.7676]], "relaxed_in": "r²SCAN+rVV10", "starting_structure": "a calculated one from the Alexandria database"}, "ground_state": {"method": "r²SCAN+rVV10", "program": "dft", "energy_above_hull_meV_per_atom": 53, "magnetic_order": "none"}, "notes_on_the_results": {"notes": ["The remaining notes are on the crystal's structure and ground state.", "The crystal lies 53 meV per atom above another structure of this formula, in space group Pbca."], "on_the_method": {"known_error": "We have no test on bands as narrow as its electrons' and holes', whose masses depend strongly on the functional, and whose real carriers often hop as small polarons."}}, "run_times": {"this_property": ["r²SCAN+rVV10 single point with band energies, 4 runs (11 atoms, 72 k-points): from 3 s (bands at 291 k-points) to 7 s (bands at 137 k-points) on 16 vCPUs, summing to 19 s.", "r²SCAN+rVV10 single point with band energies, 2 runs (11 atoms, 72 k-points): 6 s (bands at 1 k-point) and 12 s (bands at 35 k-points) on 4 vCPUs (Intel Xeon).", "BoltzTraP2, band interpolation and Boltzmann transport (11 atoms, 9 bands, 423 irreducible k-points): 11 s on 4 vCPUs (AMD EPYC).", "Together these used 7.0 vCPU-minutes."]}}